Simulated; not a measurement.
{"formula": "CsK3Zn2Sn2", "space_group": "Pm", "property": "spin–orbit splittings at the band edges", "method": {"name": "r²SCAN with spin–orbit coupling", "program": "dft", "known_error": "In our tests on 11 semiconductors with no atom heavier than tellurium, r²SCAN's split-off energies were typically 5% under the measured ones (in Carrier and Wei, arXiv:cond-mat/0403409), while its gaps are usually too narrow, and its spin splittings have had only one test against measurement (Sakano et al., arXiv:1205.3005)."}, "notes": ["The bands, and so the gap, were made self-consistent with spin–orbit coupling, with no atom moved.", "Coordinates of k are in the reciprocal axes of the conventional cell."], "values": {"r²SCAN_gap_without_the_coupling_eV": 0.52, "r²SCAN_gap_with_the_coupling_eV": 0.52, "valence_top_at": "near k = (0.25, 0, −0.54)", "conduction_bottom_at": "near k = (0.04, 0, 0.04)", "valence_spin_splitting_meV": 8, "conduction_spin_splitting_meV": 3}, "structure": {"cell": {"a": 6.631, "b": 6.468, "c": 7.378, "beta": 107.6}, "sites": [["Cs", "1a", 0, 0, 0], ["K", "1a", 0.3463, 0, 0.6751], ["K", "1b", 0.0871, 0.5, 0.345], ["K", "1b", 0.7411, 0.5, 0.6715], ["Zn", "2c", 0.5523, 0.2518, 0.177], ["Sn", "1a", 0.7634, 0, 0.4371], ["Sn", "1b", 0.327, 0.5, 0.9213]], "relaxed_in": "r²SCAN", "starting_structure": "a calculated one from the Open Quantum Materials Database"}, "ground_state": {"method": "r²SCAN", "program": "dft", "energy_above_hull_meV_per_atom": 13, "magnetic_order": "none"}, "notes_on_the_results": {"notes": ["Without the coupling, neither edge is a threefold level that lies clear of the other bands, so no split-off energy is given.", "Spins at the valence edge: the band's two branches lie 7.9 meV apart. The edge is a valley away from the k-points at which time reversal makes them meet, so it has no linear coefficient.", "Spins at the conduction edge: the band's two branches lie 2.6 meV apart. The edge lies 0.064 Å⁻¹ from Γ, where time reversal makes them meet, and 2.7 meV lower than the band there. That is more than the splitting, so the edge has been moved by something else, and no linear coefficient describes it. Close to Γ the band's branches part by 2αk, with α of 0.21 eV Å along [0 1 0], 0.07 roughly along [1 0 −2], and next to nothing at right angles to both, which doesn't count as the edge's.", "The remaining notes are on the crystal's structure and ground state.", "At its size, the gap in r²SCAN is typically 20 to 40% too narrow, by our tests, and can be under half the real one."]}, "run_times": {"this_property": ["r²SCAN+SOC single point with band energies (8 atoms, 60 k-points, with a search for the band edges over many further k-points): 49 s on 16 vCPUs (Intel Xeon)."]}}